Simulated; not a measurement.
{"formula": "CrO2", "space_group": "P4_2/mnm", "property": "relaxed structure and ground state", "method": {"name": "LAK", "program": "VASP 6.6.1", "in_general": "The crystal is relaxed with density functional theory in VASP, a plane-wave PAW code, using LAK, a meta-GGA functional, with spin. DFT starts from a learned potential's guess (PET-MAD or PET-OMat) where that lies near the starting structure, and from the starting structure too where the guess goes far. A few collinear magnetic orders are tried wherever a moment survives, and the relaxation keeps the starting symmetry unless such an order lowers it. All this is at 0 K, for perfectly ordered crystals, without zero-point energy, spin–orbit coupling, a Hubbard U or long-range dispersion forces. VASP gives the energies, forces and stresses, and our own optimiser moves the atoms and the cell, with the stress corrected for the finite cutoff.", "caveats": ["The ground state's runs didn't search the filling of the open d or f shell, so a state of lower energy, perhaps with a gap, may have been missed."]}, "values": {"volume_Å3_per_atom": 9.69, "density_g_per_cm3": 4.8, "formation_energy_eV_per_atom": -2.222, "band_gap_eV": 0.0, "magnetic_order": "ferromagnetic", "net_spin_moment_μB_per_formula_unit": 2.0, "largest_atomic_spin_moment_μB": 1.91}, "structure": {"cell": {"a": 4.441, "c": 2.948}, "sites": [["Cr", "2a", 0, 0, 0], ["O", "4f", 0.3026, 0.3026, 0]], "relaxed_in": "LAK", "starting_structure": "a measured one from the Crystallography Open Database", "before_relaxation": {"space_group": "P4_2/mnm", "cell": {"a": 4.421, "c": 2.917}, "sites": [["Cr", "2a", 0, 0, 0], ["O", "4f", 0.301, 0.301, 0]]}}, "measured": ["Measured at an unlisted temperature: a = 4.421 Å and c = 2.917 Å (Baur and Khan, Acta Crystallographica B, 1971; COD 9007540). The relaxed volume is 2.0% larger. In the measured cell, the relaxed fractional coordinates put every atom within 0.01 Å of its measured place."], "notes_on_the_results": {"notes": ["Relaxed CrO₂: space group P4_2/mnm, 6 atoms in the primitive cell, 9.69 Å³ per atom, 4.80 g/cm³", "Neighbours: Cr has 6 O (2 at 1.90 and 4 at 1.93 Å) [CrO₆ octahedron, angles 80 to 100°]. O has 3 Cr (1 at 1.90 and 2 at 1.93 Å). The shortest Cr–Cr distance is 2.95 Å.", "Formation energy: −2.222 eV per atom, from antiferromagnetic bcc Cr (space group Im-3m) and O₂ molecules.", "Magnetism: ferromagnetic, with a net moment of 2.00 μB per formula unit (μ₀M = 0.802 T). The moments within atomic spheres, whose radii are about 0.4 of each atom's shortest bond and so grow with it, are Cr 1.91, O −0.14 μB.", "This is the lowest state found from 16 collinear starts. On the structure relaxed from parallel spins, rougher runs with fewer k-points give the states these energies in meV per Cr, by the share of Cr–Cr pairs that are opposed: parallel, 0; half at 2.95 Å, 1/4 at 3.47 Å and none at 4.44 Å, +79; half at 2.95 Å, 1/4 at 3.47 Å and 1/4 at 4.44 Å, +83; none at 2.95 Å, half at 3.47 Å and half at 4.44 Å, +97; all at 2.95 Å, half at 3.47 Å and all at 4.44 Å, +169. With each relaxed and with the full k-points, the best other state of short period (all at 2.95 Å, half at 3.47 Å and half at 4.44 Å) lies 153 meV per Cr higher. An order that turns over less often, as with two layers up and two down, or unevenly, as with one spin in four, lies closer to parallel spins, at +68 meV per Cr with the full k-points, but isn't counted as the best other state. The list leaves out further states, from +170 up.", "Band gap (LAK): none, so it is a metal. Its electrons could fill whole bands, but these overlap the next by at least 0.81 eV. The density of states at the Fermi level, averaged over about 0.1 eV, is 0.15 per eV per atom. Its spin polarisation is 100%, in favour of the majority spin. It is a half-metal: the minority spin has a gap of 2.76 eV, with the Fermi level 0.90 eV above the gap's lower edge."]}, "run_times": {"this_calculation": ["VASP, LAK single point, 22 runs: from 35 s (6 atoms, 216 k-points, light settings) to 13 min (24 atoms, 72 k-points, spin-polarised, light settings) on 4 vCPUs (AMD EPYC), summing to 73 min.", "VASP, LAK single point, 4 runs (spin-polarised): from 4.6 min (12 atoms, 400 k-points) to 13 min (12 atoms, 420 k-points) on 16 vCPUs (AMD EPYC), summing to 36 min.", "The learned potential PET-OMat, finite-difference Hessian to precondition DFT's relaxation, 5 runs: from 12 s (12 atoms) to 15 s (6 atoms) on 4 vCPUs (AMD EPYC), summing to 65 s.", "VASP, LAK relaxation (6 atoms, 320 k-points, spin-polarised, 4 steps): 6.9 min on 4 vCPUs (AMD EPYC).", "VASP, LAK relaxation, 4 runs (spin-polarised): from 7.5 min (12 atoms, 160 k-points, 4 steps) to 18 min (24 atoms, 100 k-points, 3 steps) on 16 vCPUs, summing to 61 min.", "VASP, LAK single point with band energies (6 atoms, 784 k-points, bands at 202 k-points, spin-polarised): 4.9 min on 16 vCPUs (AMD EPYC).", "Together these used 32 vCPU-hours."]}}